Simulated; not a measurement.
{"formula": "AlMoO4", "space_group": "Cmmm", "property": "lattice thermal conductivity", "of": {"temperature_K": 600}, "method": {"name": "the phonons' Boltzmann equation with three-phonon, four-phonon and isotope scattering but none by spins, and wave-like tunnelling between branches, on forces from r²SCAN+U", "program": "The DFT code, phono3py 4.13 and FourPhonon 1.3, with our own scripts for the force constants", "known_error": "In our test of r²SCAN near 300 K on 44 crystals that are bonded in three dimensions, it lay typically 13% above single crystals' measured values and 50% above polycrystals', and one in ten was off by a factor of 2. None of those was a metal or a magnet, or held hydrogen."}, "notes": ["The crystal is taken as perfectly ordered, and any mixing of its elements on one kind of site, as in a solid solution, would usually lower the conductivity, and greatly if their masses differ widely.", "The conductivity is a mean over directions, for the perfect lattice as it is at 0 K, whether or not that survives to this temperature.", "The force constants were fitted to the forces in 76 randomly displaced supercells, with Born charges found by perturbation theory with PBEsol+U, on the crystal as relaxed in that, with a U of 4.38 eV on Mo.", "The forces are those of the antiferromagnetic state that was calculated, at 0 K. Heat that the spins carry is left out, and so is their scattering of phonons. That scattering would lower the lattice's part, above all where the spins are disordered. In our test at 300 K, MnF₂, MnO and MnTe, and NiO and Fe₂O₃ with a U, came out at 0.7 to 1.4 times their measured conductivities, but Cr₂O₃ at 3.4 times.", "The strongest bonds set the cubic forces' share, which says little of a loosely held atom.", "The carriers' medians are weighted by the heat that each mode carries, and that of the free path needn't be the product of the other two. These medians follow whichever modes still carry the heat, so more scattering can raise them.", "Branches are counted from the lowest at each wavevector.", "The phonons' mesh has 2,142 wavevectors, and a listed mode's share of the heat is that of all its equivalent wavevectors together. The modes nearest Γ also stand for the longer waves that the mesh misses, so their shares, and those of the lowest frequencies, depend on the mesh.", "Tunnelling between branches is in the conductivity, and is left out of the shares of the heat and of the medians.", "The grains' walls are taken to scatter every phonon. The values by axis within one grain have the bulk crystal's tunnelling.", "An element's sites are numbered in the order in which the structure lists them.", "The heat capacity and the diffusivity too are the vibrations' alone.", "Wavevectors q are in the reciprocal axes of the conventional cell.", "The remaining notes are on the crystal's structure and ground state.", "The gap in r²SCAN+U may be too narrow, but a U on Mo or W can also open a gap in a crystal that is really a metal.", "r²SCAN+U can choose the wrong magnetic order, or give one to a crystal that really has none.", "A U can give moments to a compound with one d electron that really has none, as it does the metal SrVO₃, and VO₂, whose ions really pair."], "caution": "The crystal's structure or ground state is in some doubt; see the notes after the results.", "values": {"conductivity_W_per_m_K": 9.9, "conductivity_by_axis_W_per_m_K": {"a": 10, "b": 8.2, "c": 11}, "isotopically_pure_conductivity_W_per_m_K": 10, "conductivity_in_100_nm_grains_W_per_m_K": 7.7, "conductivity_by_axis_within_one_100_nm_grain_W_per_m_K": {"a": 7.9, "b": 6.2, "c": 8.9}, "frequency_below_which_heat_is_carried_in_100_nm_grains_cm-1": {"50%": 157, "90%": 384}, "percent_of_heat_by_the_lowest_three_branches_in_100_nm_grains": 66, "lattice_thermal_diffusivity_mm2_per_s": 2.6, "isochoric_heat_capacity_MJ_per_m3_K": 3.74, "heat_carriers": {"median_free_path_nm": 12, "median_speed_km_per_s": 4.4, "median_lifetime_ps": 2.2, "percent_of_heat_capacity_that_carries_half_the_heat": 1.7}, "frequency_below_which_heat_is_carried_cm-1": {"50%": 130, "90%": 352}, "percent_of_heat_by_frequency_cm-1": {"0 to 50": 14, "50 to 100": 24, "100 to 150": 20, "150 to 200": 14, "200 to 250": 8, "250 to 300": 5, "300 to 350": 4, "350 to 400": 4, "400 to 450": 2, "over 450": 4}, "percent_of_heat_by_branch": {"1": 21, "2": 30, "3": 22, "4": 6, "5": 5, "6": 3, "7 to 18": 12}, "modes_that_carry_the_most_heat": [{"branch": 1, "at": "q = (1/9, 0, 0)", "equivalent_wavevectors": 2, "frequency_cm-1": 20, "speed_km_per_s": 3.5, "lifetime_ps": 280, "percent_of_heat": 3.7}, {"branch": 3, "at": "q = (1/9, 1/7, 0)", "equivalent_wavevectors": 4, "frequency_cm-1": 78, "speed_km_per_s": 8.0, "lifetime_ps": 16, "percent_of_heat": 2.3}, {"branch": 1, "at": "q = (1/9, 0, 1/17)", "equivalent_wavevectors": 4, "frequency_cm-1": 43, "speed_km_per_s": 5.2, "lifetime_ps": 36, "percent_of_heat": 2.1}, {"branch": 1, "at": "q = (0, 1/7, 0)", "equivalent_wavevectors": 2, "frequency_cm-1": 29, "speed_km_per_s": 3.8, "lifetime_ps": 92, "percent_of_heat": 2.0}, {"branch": 2, "at": "q = (0, 0, 1/17)", "equivalent_wavevectors": 2, "frequency_cm-1": 38, "speed_km_per_s": 5.6, "lifetime_ps": 48, "percent_of_heat": 1.9}, {"branch": 3, "at": "q = (0, 1/7, 1/17)", "equivalent_wavevectors": 4, "frequency_cm-1": 95, "speed_km_per_s": 9.1, "lifetime_ps": 8.8, "percent_of_heat": 1.7}, {"branch": 3, "at": "q = (1/9, 1/7, 1/17)", "equivalent_wavevectors": 8, "frequency_cm-1": 101, "speed_km_per_s": 8.3, "lifetime_ps": 5.4, "percent_of_heat": 1.5}, {"branch": 3, "at": "q = (1/9, 0, 0)", "equivalent_wavevectors": 2, "frequency_cm-1": 63, "speed_km_per_s": 10, "lifetime_ps": 12, "percent_of_heat": 1.4}], "heat_capacity_weighted_anharmonic_linewidth_percent_of_frequency": 3.8, "cubic_forces_at_classical_thermal_displacements_percent_of_harmonic": 19, "four_phonon_percent_of_heat_carrying_phonons_scattering": 9, "tunnelling_percent_of_conductivity": 7}, "structure": {"cell": {"a": 6.29, "b": 6.439, "c": 2.964}, "sites": [["Al", "2a", 0, 0, 0], ["Mo", "2c", 0.5, 0, 0.5], ["O", "4h", 0.1978, 0, 0.5], ["O", "4i", 0, 0.2914, 0]], "relaxed_in": "r²SCAN+U (U = 2.7 eV on Mo)", "starting_structure": "a calculated one from the Alexandria database"}, "ground_state": {"method": "r²SCAN+U", "program": "dft", "energy_above_hull_meV_per_atom": 23, "magnetic_order": "antiferromagnetic"}, "notes_on_the_results": {"notes": ["The conductivity would be 10% higher without four-phonon scattering, and unchanged in the relaxation-time approximation.", "Our own correction for the longest sound waves, which phono3py's mesh samples poorly, gives 9% of the conductivity.", "Tunnelling isn't calculated again for the mean values without four-phonon scattering, with one isotope of each element and in grains, but is held at 0.69 W/(m K).", "By the fitted force constants, the lowest optical mode at Γ is 150 cm⁻¹, moving the atoms mostly along c, with 43% of its kinetic energy on Mo, 33% on O (32% on O1) and 24% on Al; and the lowest mode of the waves that double the cell, at the zone-boundary point q = (1, 0, 0), is 79 cm⁻¹, moving the atoms mostly along c, with 90% of its kinetic energy on Mo.", "A separate calculation of its harmonic spectrum, by frozen waves, found no imaginary mode at its own wavevectors.", "The remaining notes are on the crystal's structure and ground state.", "A U works against bonds between atoms of Mo or W, and favours moments in their place: in our tests with r²SCAN, it removed the pairs of MoO₂'s measured structure, and took the real La₂Mo₂O₇ from 9 to 67 meV per atom above the hull. Here such atoms have moments and lie near enough to bond, so those moments, the structure and any gap may be false, and the crystal may seem more stable than it is."]}, "run_times": {"this_property": ["Drawing of randomly displaced supercells: 1 s on 4 vCPUs (Intel Xeon).", "r²SCAN+U single point, 80 runs (spin-polarised): from 13 s (36 atoms, 18 k-points) to 54 s (60 atoms, 3×3×3 k-mesh) on 16 vCPUs (AMD EPYC), summing to 32 min.", "PBEsol+U single point, 5 runs (12 atoms, spin-polarised): from 5 s (48 k-points, light settings) to 12 s (320 k-points) on 4 vCPUs (AMD EPYC), summing to 37 s.", "PBEsol+U search for the lowest filling of the orbitals, 2 runs (12 atoms, 32 k-points, spin-polarised, light settings): 3 to 10 s each on 4 vCPUs (AMD EPYC).", "PBEsol+U relaxation (12 atoms, 72 k-points, spin-polarised, 4 steps): 10 s on 4 vCPUs (AMD EPYC).", "PBEsol+U single point with band energies (12 atoms, 320 k-points, bands at 111 k-points, spin-polarised): 7 s on 16 vCPUs (AMD EPYC).", "PBEsol+U single point with band energies, 2 runs (12 atoms, 320 k-points, spin-polarised): 15 s (bands at 27 k-points) and 15 s (bands at 30 k-points) on 4 vCPUs (AMD EPYC).", "PBEsol+U DFPT permittivity and Born charges with their ground state (12 atoms, 144 k-points, 576-point k-mesh for the field's response in a reduced basis, 960-point k-mesh for the sum of the electric susceptibility, spin-polarised): 2.6 min on 16 vCPUs (AMD EPYC).", "phono3py and FourPhonon, phonon Boltzmann transport with three-phonon scattering and randomly sampled four-phonon processes, after a fit of force constants to given forces (6 atoms, 2,142 three-phonon q-points): 4.1 min on 16 vCPUs (Intel Xeon).", "Together these used 10 vCPU-hours."]}}